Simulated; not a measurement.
{"material": "amorphous Sb₂₈Ge₁₁Se₃₁Te₃₀", "family": "selector and phase-change alloys", "design": {"base": "Te", "second": "Ge", "second_percent": 11, "third": "Se", "third_percent": 31, "fourth": "Sb", "fourth_percent": 28}, "nominal_atomic_percent": {"Ge": 11.0, "Sb": 28.0, "Se": 31.0, "Te": 30.0}, "method": "One cell of this glass, which learned potentials quenched from the melt and DFT then relaxed. One cell's values scatter about the glass's. The melts were cooled under a load, which was chosen to bring six trial glasses near their measured densities. So fast a quench leaves more disorder than a real glass has, and the composition may really crystallise or unmix. VASP then calculated the cells in r²SCAN+rVV10 at one k-point, without spin. A cell counts as relaxed if no force is over 0.15 eV/Å. A learned potential proposes how the ions follow a strain or a field, and directions in which it slides are pinned. That can leave one cell's modulus a fifth too high. The moduli are Voigt's averages, an upper bound. Neighbours are counted within 0.4 Å of the sum of their covalent radii but not across four-membered rings, and their means are over the atoms. The mean bond length averages each kind of bond's median. The formation energy is from the elements' crystals and molecules, whose runs had their own cutoff and k-meshes, with no correction. The electrons' responses are plain r²SCAN's. The spectrum is of independent electrons on a finer mesh, with the empty bands raised by HSE06's shift. Tauc's line is fitted where α is 100,000 to 400,000 per cm. The index is at 1550 nm, from that spectrum alone. The index leaves out the defects' absorption, below the Tauc gap or under 0.25 eV in r²SCAN. A nearly gapless cell's index can be a fifth from the others'.", "check_against_measurements": {"summary": "Against measurements on chalcogenide films and glasses, this method's mean error, and its root-mean-square error in a change, were: density 3% low and 4% (32 cases, and 1 with no value); Young's modulus 14% low and 20% (32 cases); index 7% high and 11% (18 cases); dielectric constant κ 4% high and 24% (8 cases, and 2 with no value); Tauc gap 22% low and 29% (27 cases). Over amorphous materials of all sorts, they were 1% high and 2% for 50 bond lengths, and 1% high and 13% for 53 coordination numbers. Between like materials the Tauc gap did no better than predicting no change. There were too few cases to judge dielectric constant κ. No formation energy or thermal conductivity was compared.", "properties": {"density": {"bar": "met", "least_change_taken_as_resolved": "10%"}, "Young's modulus": {"bar": "missed, with an error in a change of 20%, against a bar of 13% and 44% for predicting no change", "least_change_taken_as_resolved": "22%"}, "refractive index": {"bar": "missed, with an error in a change of 11%, against a bar of 3.5% and 22% for predicting no change", "least_change_taken_as_resolved": "13%"}, "mean bond length": {"bar": "missed, with an error in a change of 2.7% among films, against a bar of 2% and 22% for predicting no change", "least_change_taken_as_resolved": "4%"}, "mean coordination number": {"bar": "missed, with an error in a change of 13% (15% among films), against a bar of 10% and 69% for predicting no change", "least_change_taken_as_resolved": "17%"}}, "failed": {"Tauc gap, between like materials": "an error in a change of 29%, against a bar of 9% and 24% for predicting no change"}}, "atoms_in_the_cell": {"Ge": 11, "Sb": 28, "Se": 31, "Te": 30}, "density_g_per_cm3": 5.239, "youngs_modulus_gpa": 18.212, "mean_coordination": 2.5, "mean_bond_length_angstrom": 2.661, "formation_energy_ev_per_atom": -0.107, "static_dielectric_constant": 22.053, "refractive_index": 3.445, "tauc_gap_ev": 1.153, "bulk_modulus_gpa": 15.63, "shear_modulus_gpa": 6.974, "electronic_dielectric_constant": 10.752, "hse06_gap_between_levels_at_gamma_ev": 1.317, "failures": [], "structure_from_the_learned_potential": {"cubic_cell_side_angstrom": 14.807, "positions_angstrom": {"Ge": [[9.655, 2.374, 6.776], [9.806, 10.318, 7.366], [2.092, 2.633, 11.603], [3.399, 6.845, 6.153], [7.164, 13.48, 0.477], [11.463, 13.697, 3.548], [3.832, 14.653, 4.284], [1.034, 8.415, 0.649], [10.385, 7.639, 12.43], [7.766, 9.218, 10.402], [6.095, 6.942, 3.406]], "Sb": [[2.383, 10.792, 5.463], [6.188, 12.534, 11.254], [1.822, 2.767, 2.819], [7.564, 7.965, 6.642], [0.294, 13.799, 4.579], [1.012, 5.495, 9.34], [3.401, 10.989, 0.504], [8.326, 1.425, 10.15], [1.313, 13.752, 12.449], [6.841, 5.953, 14.736], [3.475, 5.958, 12.727], [9.456, 1.772, 13.593], [11.688, 9.818, 4.569], [9.091, 4.719, 4.217], [5.514, 2.285, 13.501], [11.119, 6.886, 1.626], [14.699, 6.804, 6.202], [8.871, 11.313, 2.426], [5.272, 3.464, 6.405], [13.491, 1.667, 10.187], [14.114, 8.679, 11.891], [6.727, 13.645, 7.178], [12.805, 2.3, 2.616], [1.396, 4.06, 0.216], [13.182, 6.238, 14.49], [11.434, 4.312, 7.61], [2.984, 13.18, 8.454], [12.332, 12.7, 11.286]], "Se": [[0.193, 0.865, 2.179], [9.29, 12.497, 0.098], [2.171, 1.39, 13.607], [6.141, 8.757, 8.811], [2.989, 12.573, 3.511], [4.631, 5.636, 7.752], [9.238, 13.249, 4.128], [4.397, 11.559, 6.974], [8.349, 7.54, 3.579], [7.976, 10.454, 5.839], [8.81, 7.123, 10.762], [12.541, 11.669, 2.873], [5.251, 7.56, 1.282], [1.883, 8.282, 7.307], [0.717, 6.249, 1.656], [6.387, 12.083, 2.252], [11.647, 9.421, 11.516], [4.854, 8.339, 4.946], [11.451, 5.587, 12.575], [11.849, 11.287, 6.712], [0.371, 4.324, 11.624], [4.197, 3.701, 11.295], [1.933, 5.577, 4.861], [2.232, 9.519, 2.356], [0.49, 12.035, 6.694], [5.927, 6.675, 12.423], [9.342, 2.003, 4.484], [4.866, 4.167, 0.331], [10.111, 7.992, 7.434], [8.956, 14.492, 12.083], [7.698, 3.432, 12.536]], "Te": [[5.122, 0.324, 8.948], [11.457, 0.224, 1.312], [5.117, 13.49, 13.653], [9.373, 14.742, 7.86], [7.519, 1.244, 0.94], [9.182, 11.328, 9.66], [6.29, 0.415, 4.872], [12.638, 0.378, 5.348], [1.099, 12.565, 0.196], [13.452, 3.291, 14.716], [10.648, 2.916, 10.579], [14.275, 8.812, 4.242], [13.532, 7.102, 9.273], [9.937, 4.309, 1.553], [1.553, 1.094, 9.65], [13.461, 14.705, 12.945], [3.552, 11.612, 10.798], [2.568, 8.984, 13.406], [2.056, 0.808, 5.912], [3.948, 1.14, 2.026], [13.869, 2.979, 7.61], [12.847, 14.069, 8.884], [14.737, 11.245, 10.763], [13.517, 9.391, 0.017], [5.757, 4.344, 3.723], [11.902, 5.219, 4.946], [7.704, 3.891, 7.78], [6.792, 10.127, 12.611], [9.339, 8.315, 14.741], [2.815, 7.406, 10.401]]}}, "structure_relaxed_by_dft": {"cubic_cell_side_angstrom": 14.922, "positions_angstrom": {"Ge": [[9.686, 2.409, 6.861], [9.921, 10.438, 7.449], [2.089, 2.621, 11.758], [3.564, 7.084, 6.122], [7.174, 13.624, 0.425], [11.52, 13.76, 3.541], [3.835, 14.873, 4.431], [0.99, 8.517, 0.697], [10.544, 7.625, 12.47], [7.878, 9.297, 10.502], [6.272, 7.097, 3.454]], "Sb": [[2.464, 10.938, 5.387], [6.163, 12.53, 11.271], [1.663, 2.84, 3.024], [7.695, 8.041, 6.75], [0.26, 13.89, 4.629], [1.104, 5.371, 9.452], [3.457, 11.047, 0.532], [8.265, 1.414, 10.197], [1.359, 13.913, 12.7], [6.857, 6.01, 14.865], [3.491, 5.963, 12.829], [9.492, 1.813, 13.562], [11.73, 9.93, 4.599], [9.194, 4.793, 4.281], [5.566, 2.265, 13.704], [11.319, 6.928, 1.573], [0.126, 6.938, 6.128], [8.946, 11.434, 2.326], [5.343, 3.566, 6.419], [13.546, 1.618, 10.334], [14.345, 8.619, 11.771], [6.697, 13.618, 7.25], [12.872, 2.276, 2.709], [1.394, 4.104, 0.386], [13.292, 6.241, 14.494], [11.497, 4.323, 7.716], [2.936, 13.199, 8.561], [12.517, 12.634, 11.327]], "Se": [[0.17, 0.871, 2.229], [9.323, 12.678, 0.024], [2.124, 1.393, 13.794], [6.253, 8.812, 8.909], [3.022, 12.831, 3.522], [4.614, 5.737, 7.739], [9.291, 13.299, 4.119], [4.425, 11.67, 7.022], [8.529, 7.65, 3.611], [8.073, 10.519, 5.934], [8.862, 7.176, 10.879], [12.565, 11.734, 2.801], [5.331, 7.646, 1.339], [1.989, 8.428, 7.331], [0.542, 6.321, 1.652], [6.448, 12.208, 2.211], [11.835, 9.336, 11.458], [5.11, 8.573, 5.013], [11.497, 5.513, 12.641], [11.925, 11.448, 6.707], [0.375, 4.317, 11.758], [4.178, 3.695, 11.394], [2.167, 6.083, 4.542], [2.241, 9.599, 2.396], [0.513, 12.07, 6.651], [5.937, 6.705, 12.537], [9.465, 2.088, 4.542], [4.892, 4.236, 0.342], [10.265, 8.121, 7.527], [8.909, 14.622, 12.128], [7.662, 3.43, 12.591]], "Te": [[5.037, 0.207, 8.994], [11.436, 0.277, 1.368], [5.141, 13.59, 13.672], [9.342, 14.885, 7.9], [7.531, 1.279, 0.909], [9.315, 11.407, 9.78], [6.318, 0.386, 5.021], [12.689, 0.312, 5.369], [1.128, 12.62, 0.269], [13.605, 3.298, 14.891], [10.622, 2.865, 10.694], [14.339, 8.942, 4.28], [13.75, 7.014, 9.339], [10.067, 4.366, 1.617], [1.497, 1.04, 9.852], [13.555, 14.654, 13.058], [3.547, 11.554, 10.851], [2.596, 9.007, 13.594], [1.982, 0.791, 6.05], [4.011, 1.484, 2.324], [13.905, 2.921, 7.706], [12.966, 14.143, 8.98], [14.848, 11.192, 10.625], [13.591, 9.401, 0.026], [5.77, 4.506, 3.752], [11.955, 5.252, 5.078], [7.767, 4.005, 7.812], [6.896, 10.211, 12.707], [9.555, 8.355, 14.803], [2.785, 7.422, 10.51]]}}, "run_times": ["melt and quench on a learned NEP in LAMMPS, and an anneal on PET-MAD-S 1.6, 6 runs (100 atoms): 1,067 to 1,124 s each on 4 vCPUs (AMD EPYC).", "r²SCAN+rVV10 relaxation in VASP, 6 runs (100 atoms): 721 to 1,192 s each on 16 vCPUs (AMD EPYC, Intel Xeon).", "r²SCAN response to a field in VASP, 4 runs (100 atoms): 1,607 to 7,114 s each on 16 vCPUs (AMD EPYC, Intel Xeon).", "r²SCAN+rVV10 force constants in VASP, 4 runs (100 atoms): 526 to 1,087 s each on 16 vCPUs (AMD EPYC, Intel Xeon).", "r²SCAN+rVV10 elastic constants in VASP, 6 runs (100 atoms): 934 to 1,288 s each on 16 vCPUs (AMD EPYC, Intel Xeon).", "HSE06 levels in VASP, 4 runs (100 atoms): 217 to 307 s each on 16 vCPUs (AMD EPYC).", "r²SCAN optical spectrum in VASP, 4 runs (100 atoms): 501 to 1,191 s each on 16 vCPUs (AMD EPYC, Intel Xeon)."]}